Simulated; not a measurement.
{"formula": "Fe3AlSi2", "space_group": "P4/mmm", "property": "surface energy and work function", "of": {"face": "(1 0 3)", "termination": "Fe3AlSi2, with Fe3AlSi2 at 1.95 Å beneath it as cut"}, "method": {"name": "r²SCAN on a slab", "program": "dft", "known_error": "In our r²SCAN tests, work functions were 0.2 eV too low on average and up to 0.7 (37 faces of 16 crystals), and five elements' mean surface energies within 21% of measurement; compounds' are untested."}, "notes": ["The slab has no spin, so any moment that Fe would take up at the face is left out.", "The surface stress is rough: in our test on one face of a metal, it went from 0.8 to 1.9 N/m with the mesh and the thickness.", "The cut breaks 24.7 Fe–Si (2.33 to 2.39 Å), 15.5 Fe–Fe (2.66 to 2.76 Å), 12.4 Fe–Al (2.46 Å), 6.2 Al–Si (2.77 Å) and 3.1 Al–Al (2.76 Å) bonds per nm², for the two new faces together.", "The slab is bare and stoichiometric. A learned potential (PET-OMat) chose its cut and starting positions, from which r²SCAN relaxed it. A reconstruction may have been missed, and no other thickness was tried.", "The remaining notes are on the crystal's structure and ground state.", "r²SCAN puts the magnetic metals Cr, Fe and Co too low in energy beside many of their compounds, so one that has been made can seem unstable, most of all where that element is among its competing phases."], "values": {"surface_energy_J_per_m2": 2.45, "work_function_eV": 4.84, "tensile_surface_stress_averaged_over_directions_N_per_m": 3.4, "outer_atoms_move_out_from_slab_middle_A": {"Fe": -0.01, "Si": -0.03, "Al": 0.12}}, "structure": {"cell": {"a": 2.758, "c": 8.311}, "sites": [["Fe", "1a", 0, 0, 0], ["Fe", "2g", 0, 0, 0.32], ["Al", "1d", 0.5, 0.5, 0.5], ["Si", "2h", 0.5, 0.5, 0.1671]], "relaxed_in": "r²SCAN", "starting_structure": "a calculated one from the Open Quantum Materials Database", "slab": {"atoms": 36, "thickness_A": 11.7, "surface_cell": {"a": 2.76, "b": 11.73, "gamma": 90.0}}}, "ground_state": {"method": "r²SCAN", "program": "dft", "energy_above_hull_meV_per_atom": 18, "magnetic_order": "none"}, "run_times": {"this_property": ["The learned potential PET-OMat, first guess at the structure, which DFT may not use (6 atoms): 10 s on 4 vCPUs (AMD EPYC).", "The learned potential PET-OMat, screening and relaxations of candidate slabs, 4 runs (at most 112 atoms): from 27 s (1 face) to 5.3 min (14 faces) on 16 vCPUs, summing to 7.5 min.", "r²SCAN relaxation in a fixed cell, 6 runs (cell with vacuum): from 20 s (12 atoms, 196 k-points, 5 steps) to 2.1 min (60 atoms, 42 k-points, 8 steps) on 16 vCPUs, summing to 6.1 min.", "r²SCAN single point, 8 runs: from 9 s (12 atoms, 1,568 k-points) to 1.9 min (60 atoms, 80 k-points, cell with vacuum) on 16 vCPUs (AMD EPYC), summing to 6.7 min.", "r²SCAN single point, 3 runs: from 15 s (6 atoms, 3,200 k-points) to 30 s (12 atoms, 400 k-points, cell with vacuum) on 4 vCPUs (AMD EPYC), summing to 68 s.", "r²SCAN single point (6 atoms, 3,400 k-points): 41 s on 4 vCPUs (Intel Xeon 6975P-C).", "Together these used 5.5 vCPU-hours.", "These runs were for 6 cuts of its faces together."]}}